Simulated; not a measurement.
{"formula": "NiRh2F11", "space_group": "Iba2", "property": "Bader charges", "method": {"name": "r²SCAN+U+rVV10 (U = 2.4 eV on Ni), with Bader's analysis of the density", "program": "our DFT code", "known_error": "In our tests on over 100 crystals, our DFT code's and VASP's mean charges of an element differed by 0.01 e in the median, and by about 0.3 e at most, in perchlorates, where our DFT code's match a calculation with all the electrons."}, "notes": ["Sites are numbered by element in the order of the structure's list, and are given only where an element's atoms differ by 0.05 e or more.", "A Bader charge is not an oxidation state: in a salt it's usually smaller, and in an alloy it also counts how the atoms share the space.", "Our own script averages the atoms' charges, and gives any maximum of the density on a bond between two like atoms of a non-metal or metalloid to those atoms.", "The remaining notes are on the crystal's structure and ground state.", "r²SCAN+U+rVV10 can choose the wrong magnetic order, or give one to a crystal that really has none.", "With a U, an order of the d orbitals can distort a crystal far more than it really does."], "caution": "The crystal's structure or ground state is in some doubt; see the notes after the results.", "values": {"mean_charges_e": {"Ni": 1.56, "Rh": 2.14, "F": -0.53}, "charges_of_unlike_sites_e": {"F1": -0.52, "F2": -0.45, "F3": -0.45, "F4": -0.55, "F5": -0.63, "F6": -0.57}, "mean_basin_volumes_Å3": {"Ni": 9.5, "Rh": 10.2, "F": 14.1}}, "structure": {"cell": {"a": 7.462, "b": 10.775, "c": 9.412}, "sites": [["Ni", "4a", 0, 0, 0], ["Rh", "8c", 0.1902, 0.4073, 0.1899], ["F", "4b", 0, 0.5, 0.2904], ["F", "8c", 0.0471, 0.3854, 0.0342], ["F", "8c", 0.1109, 0.2626, 0.2698], ["F", "8c", 0.1201, 0.1617, 0.5786], ["F", "8c", 0.1511, 0.0714, 0.8511], ["F", "8c", 0.2037, 0.0576, 0.1238]], "relaxed_in": "r²SCAN+U+rVV10 (U = 2.4 eV on Ni)", "starting_structure": "a calculated one from the Alexandria database"}, "ground_state": {"method": "r²SCAN+U+rVV10", "program": "our DFT code", "energy_above_hull_meV_per_atom": 83, "magnetic_order": "ferromagnetic", "kind_of_order_is_decided_in_this_method": false}, "notes_on_the_results": {"notes": ["The basins leave out 2% of the cell, where the density is under 0.001 electrons per bohr³.", "The remaining notes are on the crystal's structure and ground state.", "The crystal's relaxation began in space group Ibam with 28 atoms in the primitive cell, and didn't keep that symmetry.", "The magnetic order is undecided, since an order that lay near or below parallel spins in rougher runs has no final run on this structure.", "The crystal has moments on Rh, which has no U, and in our tests on such compounds so narrow a gap in r²SCAN+U+rVV10 was typically a seventh of HSE06's.", "The ground state leaves out spin–orbit coupling, which is strong on Rh, and can change or remove the moments, and with them the order and any gap."]}, "run_times": {"this_property": ["Our DFT code, r²SCAN+U+rVV10 single point with Bader charges (56 atoms, 128 k-points, spin-polarised): 13 min on 16 vCPUs (AMD EPYC)."]}}